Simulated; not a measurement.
{"material": "amorphous SiO₂/largely crystalline HfO₂ with an oxide layer of 50% Gd and 50% La", "family": "dipole layers between amorphous silica and largely crystalline hafnia", "design": {"dopant": "La", "codopant": "Gd", "share": 50}, "added_cations_1e14_per_cm2": {"Gd": 3.63, "La": 3.63}, "method": "Learned potentials made this structure. NEP89 quenched the two films, and PET-MAD relaxed them, and then, with every mass set to 25 u, melted the middle of the stack at 5000 K, held it at 3200 K for 4.5 ps, cooled it to 1400 K in 9 ps and then to 100 K, and relaxed it. r²SCAN in VASP at 420 eV (PAW, Γ point, dipole correction) then relaxed it for up to 12 steps, towards 0.12 eV/Å. Atoms tagged 0 stayed where the potentials put them, and those tagged 2 moved as one body. A threshold shift is the vacuum step of a blank, which is the same stack with a layer of HfO₂, less this stack's. The learned potential is poor for open 4f shells, so it melted Y in place of Gd, and only the DFT relaxation tells the two apart. There Gd is trivalent, with its 4f electrons held in the core, so their levels are left out of the gap. Our DFT code has no PAW file of Eu, Gd or Yb with 4f in the core, so VASP calculated these cells. The undoped ones are our DFT code's.", "check_against_measurements": "This method missed its check: for six elements, differences between mean shifts were 0.32 V off, where 0.25 was allowed and predicting no change gives 0.44. That supports a large change's direction, and not its size. The other quantities are unchecked. Measured with Gd alone, in other stacks: about −0.35 V from a cap of unknown dose, though +0.11 V without the gate's silicon overlayer (Caraveo-Frescas et al., Applied Physics Letters, 2012).", "limits": "There is no silicon channel, gate metal or fixed charge, and the layer was put at the interface by hand. The potentials have no explicit long-range electrostatics. PET-MAD's energies favour large dipoles more than r²SCAN's do, so it probably exaggerates differences between layers. The slab's free faces can set its gap. The melt's height is fixed by an assumed volume for each oxide, which the added thickness mostly repeats.", "note": "This is one small glass. Its step scatters from glass to glass by 0.6 to 1.2 V, depending on the layer, so only the mean of many is a prediction. A state's shares are of its weight inside VASP's PAW spheres, and another division would give other shares.", "zero_of_the_shifts": "The blank only adds HfO₂ to HfO₂, which should shift nothing, yet its vacuum step lies 0.26 ± 0.05 V from that of the stack with no layer, for an unknown cause. So the zero of these shifts is unsure by about that much, and those from the blank were mostly more negative than the measured ones.", "threshold_shift_of_all_cells_V": {"mean": -0.617, "standard_error": 0.077, "cells": 128, "mean_from_the_stack_with_no_layer": -0.352}, "r2SCAN": {"vacuum_step_hafnia_less_silica_eV": -1.093, "slab_gap_eV": 4.084, "highest_filled_state_shares": {"O": 0.87, "Si": 0.0, "Hf": 0.06, "Gd": 0.04, "La": 0.03}, "lowest_empty_state_shares": {"O": 0.15, "Si": 0.0, "Hf": 0.85, "Gd": 0.0, "La": 0.0}, "threshold_shift_V": -0.906, "largest_force_left_eV_per_angstrom": 0.41, "dopants": {"Gd": {"effective_coordination_number": 5.63, "oxygen_bond_angstrom": 2.31, "share_of_its_oxygens_on_Si": 0.45, "share_of_its_oxygens_on_Hf": 0.5}, "La": {"effective_coordination_number": 5.2, "oxygen_bond_angstrom": 2.416, "share_of_its_oxygens_on_Si": 0.24, "share_of_its_oxygens_on_Hf": 0.71}}, "Si_O_Si_bridges": 44, "oxygens_on_one_Si": 8, "O_O_bonds": 0}, "HSE06_on_that_structure": {"slab_gap_eV": 5.12}, "structure_from_the_learned_potentials": {"cell_angstrom": [10.5, 10.5, 29.0], "elements": "O O O O Si O O Si O O O Si O O Si O O Si O O O O O O O O O O Si O Si O Si O O Si O Si O O O O Si O Si O O Si O O Si Si Si O O Si O O O O O Si Si O Si Si O Si Si Si O O O O O O O O O O O Hf Hf O Hf Hf O O O O O O O O O O O O O Hf O Hf O Hf O O O Hf O O O O Hf O O O O O Hf O Hf O Hf Hf Hf Hf Hf Hf Hf Hf O O O Hf Hf O O Hf O O O Hf O Hf Gd La La La O O O O O O O Gd O O Gd O Gd La O O", "tags": "10111101010011110011001101001001100010001001010101010111000000010100100111211111222121211122212122222212121112221111221211211111212212222222111211111111111111111111", "positions_angstrom": [[3.924, 5.615, 9.844], [8.316, 8.392, 5.367], [2.447, 2.042, 16.869], [1.353, 1.891, 9.932], [2.638, 5.892, 10.899], [8.512, 5.29, 12.651], [6.318, 6.711, 5.189], [2.162, 2.822, 11.073], [1.421, 1.264, 5.442], [10.015, 7.333, 12.078], [6.534, 1.057, 5.868], [5.37, 5.598, 5.88], [3.739, 7.903, 8.368], [2.944, 6.397, 12.372], [8.565, 10.164, 10.972], [0.382, 1.015, 14.356], [9.181, 1.003, 5.509], [1.27, 0.757, 8.74], [8.68, 1.096, 10.27], [7.153, 2.858, 11.591], [0.269, 9.429, 5.643], [5.67, 9.144, 5.675], [9.724, 9.91, 12.062], [3.508, 9.672, 10.083], [2.613, 5.385, 7.484], [7.365, 7.327, 11.563], [7.86, 4.992, 8.045], [8.038, 2.604, 7.225], [6.312, 8.519, 11.424], [3.978, 0.631, 5.643], [2.709, 4.539, 6.099], [9.14, 6.111, 10.038], [2.095, 8.814, 10.21], [3.137, 3.019, 6.396], [5.168, 0.045, 7.941], [8.206, 8.943, 8.268], [1.082, 9.746, 9.354], [0.126, 0.5, 6.026], [1.202, 4.577, 5.507], [2.591, 0.856, 7.813], [1.862, 4.433, 10.811], [9.595, 8.329, 7.689], [6.825, 8.054, 5.95], [7.112, 9.988, 11.724], [2.78, 1.459, 6.312], [5.83, 8.728, 9.873], [8.992, 4.563, 5.705], [8.733, 6.454, 11.584], [10.44, 6.802, 5.715], [9.026, 7.384, 16.198], [10.389, 5.257, 6.188], [0.227, 8.706, 12.496], [3.793, 6.082, 8.324], [1.683, 9.013, 11.79], [9.248, 3.587, 9.833], [0.167, 2.345, 13.456], [3.939, 5.173, 5.212], [8.042, 10.459, 7.702], [7.034, 8.044, 7.579], [0.086, 0.824, 7.638], [4.993, 6.322, 7.281], [9.786, 8.22, 6.074], [7.77, 4.099, 6.695], [8.517, 9.024, 9.836], [9.235, 4.966, 8.914], [4.59, 9.195, 8.918], [6.305, 4.276, 6.037], [5.329, 0.082, 6.318], [8.585, 2.586, 10.925], [7.97, 1.132, 6.59], [10.423, 5.112, 7.822], [1.92, 7.181, 10.074], [4.121, 7.655, 15.566], [9.771, 5.28, 17.798], [5.717, 7.196, 23.757], [7.153, 8.562, 18.322], [4.568, 2.041, 18.202], [4.572, 3.699, 20.198], [1.759, 0.231, 19.194], [4.472, 0.198, 20.094], [8.48, 1.944, 21.995], [1.76, 8.941, 23.384], [4.346, 0.192, 22.284], [1.567, 2.52, 12.621], [9.593, 3.694, 22.284], [5.669, 5.347, 19.641], [5.758, 5.439, 21.801], [9.826, 7.29, 19.997], [4.955, 0.458, 16.219], [7.118, 1.861, 17.943], [8.159, 7.19, 23.81], [2.907, 0.192, 23.808], [3.231, 5.442, 21.996], [1.938, 3.292, 19.196], [0.466, 7.194, 23.756], [9.844, 3.635, 20.108], [5.717, 3.692, 23.759], [0.509, 8.94, 21.798], [2.908, 3.692, 23.811], [1.759, 5.442, 23.383], [8.158, 0.191, 23.808], [7.012, 8.941, 23.385], [2.071, 5.216, 17.032], [1.76, 1.94, 23.384], [9.66, 1.94, 18.128], [0.508, 5.442, 21.797], [3.714, 0.017, 13.56], [0.674, 9.013, 19.679], [4.968, 7.207, 20.206], [3.23, 1.943, 21.995], [8.482, 8.941, 21.994], [8.479, 5.443, 21.994], [8.71, 7.18, 18.149], [4.387, 8.956, 17.994], [7.679, 3.662, 16.198], [1.295, 7.525, 16.352], [8.158, 3.693, 23.811], [5.758, 1.934, 21.802], [3.045, 7.164, 17.222], [0.507, 1.933, 21.8], [8.375, 3.712, 18.148], [8.181, 10.262, 16.399], [7.01, 1.94, 23.386], [5.636, 9.057, 19.666], [3.317, 0.36, 17.839], [3.339, 3.702, 17.623], [0.511, 1.968, 19.653], [5.994, 2.273, 16.178], [4.345, 3.693, 22.288], [5.877, 1.954, 19.704], [2.908, 7.191, 23.809], [5.758, 8.94, 21.801], [9.817, 0.198, 20.16], [9.596, 0.193, 22.282], [7.01, 5.442, 23.386], [3.23, 8.942, 21.994], [0.467, 3.694, 23.753], [4.345, 7.194, 22.285], [5.718, 0.193, 23.757], [0.466, 0.192, 23.756], [1.996, 7.651, 19.03], [8.441, 0.23, 18.326], [4.573, 3.575, 16.025], [9.596, 7.192, 22.282], [7.953, 3.567, 13.764], [6.075, 9.018, 16.105], [0.151, 5.735, 15.599], [0.999, 5.408, 19.49], [9.914, 9.13, 18.111], [9.457, 2.384, 12.348], [5.191, 8.485, 12.535], [2.149, 10.063, 16.365], [7.007, 0.168, 19.793], [3.699, 2.423, 11.181], [7.298, 5.78, 18.464], [3.282, 8.269, 13.545], [6.339, 2.086, 14.213], [7.04, 3.651, 19.683], [10.479, 9.365, 15.916], [10.216, 3.577, 14.411], [2.522, 1.14, 14.888], [5.243, 1.178, 12.255], [0.7, 8.571, 14.011], [4.275, 5.58, 18.185]]}, "structure_after_r2SCAN": {"cell_angstrom": [10.5, 10.5, 29.0], "elements": "O O O O Si O O Si O O O Si O O Si O O Si O O O O O O O O O O Si O Si O Si O O Si O Si O O O O Si O Si O O Si O O Si Si Si O O Si O O O O O Si Si O Si Si O Si Si Si O O O O O O O O O O O Hf Hf O Hf Hf O O O O O O O O O O O O O Hf O Hf O Hf O O O Hf O O O O Hf O O O O O Hf O Hf O Hf Hf Hf Hf Hf Hf Hf Hf O O O Hf Hf O O Hf O O O Hf O Hf Gd La La La O O O O O O O Gd O O Gd O Gd La O O", "tags": "10111101010011110011001101001001100010001001010101010111000000010100100111211111222121211122212122222212121112221111221211211111212212222222111211111111111111111111", "positions_angstrom": [[3.902, 5.661, 9.857], [8.316, 8.392, 5.367], [2.15, 2.231, 16.718], [1.299, 1.911, 9.906], [2.57, 5.959, 10.857], [8.728, 5.554, 12.735], [6.318, 6.711, 5.189], [2.076, 2.941, 10.974], [1.421, 1.264, 5.442], [10.026, 7.552, 11.736], [6.534, 1.057, 5.868], [5.37, 5.598, 5.88], [3.739, 7.905, 8.344], [2.819, 6.474, 12.334], [8.465, 10.241, 10.952], [0.398, 1.135, 14.196], [9.181, 1.003, 5.509], [1.27, 0.757, 8.74], [8.422, 1.181, 10.257], [7.129, 3.165, 11.479], [0.269, 9.429, 5.643], [5.67, 9.144, 5.675], [9.685, 10.099, 11.995], [3.489, 9.714, 10.018], [2.613, 5.385, 7.484], [7.324, 7.347, 11.535], [7.86, 4.992, 8.045], [8.038, 2.604, 7.225], [6.254, 8.528, 11.445], [3.978, 0.631, 5.643], [2.709, 4.539, 6.099], [9.06, 6.115, 10.001], [2.084, 8.852, 10.138], [3.137, 3.019, 6.396], [5.168, 0.045, 7.941], [8.206, 8.943, 8.268], [1.055, 9.74, 9.277], [0.126, 0.5, 6.026], [1.202, 4.577, 5.507], [2.591, 0.856, 7.813], [1.75, 4.534, 10.687], [9.595, 8.329, 7.689], [6.825, 8.054, 5.95], [7.056, 9.991, 11.766], [2.78, 1.459, 6.312], [5.797, 8.75, 9.888], [8.992, 4.563, 5.705], [8.749, 6.584, 11.518], [10.44, 6.802, 5.715], [8.839, 7.734, 15.806], [10.389, 5.257, 6.188], [0.186, 8.866, 12.332], [3.793, 6.082, 8.324], [1.654, 9.172, 11.687], [9.317, 3.581, 9.78], [0.108, 2.492, 13.376], [3.939, 5.173, 5.212], [8.042, 10.459, 7.702], [7.034, 8.044, 7.579], [0.086, 0.824, 7.638], [4.993, 6.322, 7.281], [9.786, 8.22, 6.074], [7.77, 4.099, 6.695], [8.478, 9.083, 9.836], [9.235, 4.966, 8.914], [4.584, 9.197, 8.896], [6.305, 4.276, 6.037], [5.329, 0.082, 6.318], [8.531, 2.684, 10.871], [7.97, 1.132, 6.59], [10.423, 5.112, 7.822], [1.889, 7.237, 10.01], [4.059, 7.842, 15.375], [9.559, 5.608, 17.381], [5.524, 7.523, 23.32], [6.981, 8.861, 17.94], [4.44, 2.44, 17.781], [4.41, 4.006, 19.804], [1.564, 0.51, 18.858], [4.286, 0.534, 19.634], [8.286, 2.271, 21.558], [1.566, 9.268, 22.946], [4.152, 0.519, 21.847], [1.505, 2.7, 12.528], [9.4, 4.021, 21.847], [5.491, 5.645, 19.235], [5.564, 5.766, 21.364], [9.62, 7.617, 19.585], [4.766, 0.756, 15.95], [6.968, 2.194, 17.612], [7.965, 7.517, 23.372], [2.714, 0.519, 23.371], [3.037, 5.77, 21.559], [1.752, 3.641, 18.841], [0.273, 7.521, 23.318], [9.631, 3.931, 19.66], [5.524, 4.019, 23.322], [0.316, 9.267, 21.361], [2.714, 4.019, 23.374], [1.565, 5.769, 22.946], [7.965, 0.518, 23.37], [6.818, 9.268, 22.948], [1.878, 5.502, 16.651], [1.566, 2.267, 22.946], [9.498, 2.242, 17.708], [0.314, 5.77, 21.36], [3.793, 0.217, 13.3], [0.473, 9.316, 19.288], [4.795, 7.51, 19.772], [3.037, 2.27, 21.558], [8.288, 9.268, 21.557], [8.285, 5.77, 21.556], [8.525, 7.491, 17.73], [4.196, 9.221, 17.67], [7.367, 4.001, 15.903], [1.184, 7.843, 16.159], [7.965, 4.02, 23.374], [5.564, 2.261, 21.364], [2.948, 7.462, 16.98], [0.314, 2.26, 21.362], [8.209, 4.038, 17.829], [7.949, 10.617, 16.041], [6.817, 2.267, 22.948], [5.471, 9.357, 19.253], [3.185, 0.647, 17.571], [3.046, 3.954, 17.204], [0.344, 2.269, 19.21], [5.754, 2.565, 15.909], [4.151, 4.02, 21.85], [5.713, 2.291, 19.309], [2.714, 7.518, 23.372], [5.565, 9.267, 21.364], [9.618, 0.533, 19.745], [9.402, 0.52, 21.845], [6.817, 5.769, 22.948], [3.037, 9.269, 21.557], [0.274, 4.021, 23.316], [4.152, 7.521, 21.847], [5.524, 0.52, 23.32], [0.273, 0.519, 23.318], [1.84, 7.96, 18.765], [8.257, 0.553, 17.954], [4.08, 3.53, 15.455], [9.402, 7.52, 21.845], [7.896, 3.796, 13.695], [5.985, 9.326, 15.685], [0.01, 6.147, 15.168], [0.772, 5.736, 19.063], [9.727, 9.45, 17.728], [9.388, 2.469, 12.279], [5.171, 8.422, 12.573], [2.182, 10.302, 16.018], [6.806, 0.478, 19.389], [3.618, 2.582, 11.061], [7.124, 6.097, 18.094], [3.184, 8.462, 13.435], [6.253, 2.225, 14.005], [6.864, 3.983, 19.321], [10.488, 9.777, 15.607], [10.157, 3.706, 14.337], [2.678, 1.528, 14.645], [5.284, 1.422, 12.031], [0.574, 8.556, 13.843], [4.116, 5.789, 17.761]]}, "run_times": ["melt and quench of 2 cells with the learned potential PET-MAD, 64 runs (164 atoms): 2,233 to 5,214 s each on 4 vCPUs (AMD EPYC, Intel Xeon).", "r²SCAN relaxation in VASP, 128 runs (164 atoms): 1,324 to 6,794 s each on 16 vCPUs (AMD EPYC, Intel Xeon).", "HSE06 single point in VASP, 4 runs (164 atoms): 1,535 to 2,508 s each on 16 vCPUs (AMD EPYC)."]}